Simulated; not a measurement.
{"formula": "Cs8I5Br3", "space_group": "R-3m", "property": "orbital make-up of the electronic states", "method": {"name": "r²SCAN+rVV10, with Löwdin's projections of the states", "program": "our DFT code", "known_error": "In our tests on 61 crystals, our DFT code and VASP agreed within 0.05 eV on a centre and 1 point on a share nine times in ten, but another choice of orbitals often changes a share by 10 to 60% of itself, and typically moves a centre by 0.1 eV, or by 0.3 for an early metal's d and 0.7 for a metal's p."}, "notes": ["Our DFT code projects the states on free atoms' orbitals, made orthogonal by Löwdin's method, and our own script averages over energy, so counts and shares are approximate.", "A shell's centre is the mean energy of the middle 80% of its filled states, over all its element's atoms, and its marks are the means around their 10% and 90% points. Its count includes its share of the bonds, so a formally empty shell has one too.", "Energies are from the valence-band top, and states are counted down to −17 eV. A shell may have gaps between its marks, so its centre is a mean and needn't be a level. Weight in a distant band can pull a mark far out, and the centre too.", "The shares of the highest filled and the lowest empty state are means over any states that are degenerate with them. Those within 0.3 eV can differ, since a flatter band nearby can outweigh that state.", "The empty d shell of Cs isn't projected on, so the other atoms' shares take in part of that weight.", "These states are calculated without spin–orbit coupling, which would split Br 4p, Cs 5p and I 5p.", "The remaining notes are on the crystal's structure and ground state.", "The gap of a halide in r²SCAN+rVV10 is typically 25 to 35% too narrow, by our tests.", "With spin–orbit coupling a gap in r²SCAN+rVV10 is usually too narrow, so it needn't be nearer the real one than the gap without."], "caution": "Some of these results are doubtful; see the notes after them.", "values": {"filled_shells": {"Cs 5p": {"electrons_per_atom": 6.0, "centre_eV": -6.78, "lower_mark_eV": -6.9, "upper_mark_eV": -6.7}, "I 5p": {"electrons_per_atom": 5.8, "centre_eV": -0.29, "lower_mark_eV": -0.7, "upper_mark_eV": -0.1}, "Br 4p": {"electrons_per_atom": 5.8, "centre_eV": -0.77, "lower_mark_eV": -0.9, "upper_mark_eV": -0.5}}, "shares_within_0.3_eV_of_the_valence_band_top_percent": {"I 5p": 92, "Br 4p": 4, "the rest": 4}, "shares_within_0.3_eV_of_the_conduction_band_bottom_percent": {"I 5p": 1, "Br 4p": 1, "the rest": 98}, "shares_of_the_highest_filled_state_percent": {"I 5p": 94, "Br 4p": 5, "the rest": 2}, "shares_of_the_lowest_empty_state_percent": {"the rest": 100}}, "structure": {"cell": {"a": 10.612, "c": 26.015}, "sites": [["Cs", "6c", 0, 0, 0.2558], ["Cs", "18h", 0.1626, 0.8374, 0.5874], ["I", "3a", 0, 0, 0], ["I", "3b", 0, 0, 0.5], ["I", "9d", 0.5, 0, 0.5], ["Br", "9e", 0.5, 0, 0]], "relaxed_in": "r²SCAN+rVV10", "starting_structure": "a calculated one from the Alexandria database"}, "ground_state": {"method": "r²SCAN+rVV10", "program": "our DFT code", "energy_above_hull_meV_per_atom": 47, "magnetic_order": "none"}, "notes_on_the_results": {"notes": ["The highest energy at which Cs 5p holds most of the states is −6.62 eV, and the next band begins 5.55 eV above that.", "The rest of the states lies in shells that aren't named, such as most elements' outer s, or in no orbital, as between the atoms. At the conduction-band bottom it is so large that the named shells are a poor description. Most metals' empty p shells aren't projected on, so their neighbours' counts and shares take in part of that weight."]}, "run_times": {"this_property": ["Our DFT code, r²SCAN+rVV10 single point with density of states (16 atoms, 3×3×3 k-mesh, 7×7×7 k-mesh for the density of states): 61 s on 16 vCPUs (Intel Xeon)."]}}